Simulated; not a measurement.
{"material": "amorphous SiO₂/largely crystalline HfO₂ with an oxide layer of 50% Be and 50% P, at 3.6×10¹⁴ cations/cm²", "family": "thinner and thicker dipole layers between amorphous silica and largely crystalline hafnia", "design": {"dopant": "P", "codopant": "Be", "share": 50, "cations": 4}, "added_cations_1e14_per_cm2": {"Be": 1.81, "P": 1.81}, "method": "Learned potentials made this structure. NEP89 quenched the two films, and PET-MAD relaxed them, and then, with every mass set to 25 u, melted the middle of the stack at 5000 K, held it at 3200 K for 4.5 ps, cooled it to 1400 K in 9 ps and then to 100 K, and relaxed it. r²SCAN at 500 eV (PAW, Γ point, dipole correction) then relaxed it for up to 12 steps, towards 0.12 eV/Å. Atoms tagged 0 stayed where the potentials put them, and those tagged 2 moved as one body. The undoped stacks' and crystalline oxides' values were calculated beforehand in the DFT code, with the same PAW files. A threshold shift is the vacuum step of a blank, which is the same stack with a layer of HfO₂, less this stack's. In trials with P alone, at eight cations a cell, no chain of bonds joined the silica to the hafnia in 3 of 16 cells. The shift of such a cell is that of two separate faces with the oxide between them, and not of a bonded gate stack. The blank's layer has as many cations as this one. What HSE06 adds to the blank is taken from a blank with eight. No cell was tested for whether bonds still join the silica to the hafnia.", "check_against_measurements": "At this dose the method failed its check. With La, Al and Y, mean shifts from the blank were 0.165 V off, where predicting no shift gives 0.166, though the three came out in the measured order. From the stack with no layer, which wasn't the check's zero, they were 0.05 V off. The measured values were interpolated or scaled from other doses, and the other elements and quantities are unchecked at this one. No measured shift was compared for Be. No measured shift was compared for P.", "limits": "There is no silicon channel, gate metal or fixed charge, and the layer was put at the interface by hand. The potentials have no explicit long-range electrostatics. PET-MAD's energies favour large dipoles more than r²SCAN's do, so it probably exaggerates differences between layers. The slab's free faces can set its gap. The melt's height is fixed by an assumed volume for each oxide, which the added thickness mostly repeats.", "note": "This is one small glass. Its step scatters from glass to glass by 0.6 to 1.2 V, depending on the layer, so only the mean of many is a prediction. A state's shares are as the DFT code divides it among the atoms, and another division would give other shares.", "zero_of_the_shifts": "The blank only adds HfO₂ to HfO₂, which should shift nothing, yet its vacuum step lies 0.21 ± 0.05 V from that of the stack with no layer, for an unknown cause. So the zero of these shifts is unsure by about that much, and those from the blank were mostly more negative than the measured ones. This layer's mean shift is negative from the blank and positive from the stack with no layer, so the calculation doesn't show which way it moves a threshold.", "threshold_shift_of_all_cells_V": {"mean": -0.17, "standard_error": 0.089, "cells": 127, "mean_from_the_stack_with_no_layer": 0.041}, "r2SCAN": {"vacuum_step_hafnia_less_silica_eV": -1.505, "slab_gap_eV": 4.293, "highest_filled_state_shares": {"Si": 0.0, "O": 0.95, "Hf": 0.05, "P": 0.0, "Be": 0.0}, "lowest_empty_state_shares": {"Si": 0.0, "O": 0.39, "Hf": 0.6, "P": 0.01, "Be": 0.0}, "threshold_shift_V": 0.343, "largest_force_left_eV_per_angstrom": 0.102, "dopants": {"Be": {"effective_coordination_number": 2.88, "oxygen_bond_angstrom": 1.536, "share_of_its_oxygens_on_Si": 0.5, "share_of_its_oxygens_on_Hf": 0.67}, "P": {"effective_coordination_number": 3.98, "oxygen_bond_angstrom": 1.542, "share_of_its_oxygens_on_Si": 0.25, "share_of_its_oxygens_on_Hf": 0.75}}, "Si_O_Si_bridges": 41, "oxygens_on_one_Si": 14, "O_O_bonds": 0}, "structure_from_the_learned_potentials": {"cell_angstrom": [10.5, 10.5, 28.0], "elements": "Si Si O O Si O O Si O Si Si Si O O O O Si Si O O O O Si O O O O O Si O Si O O O O O Si O Si O Si O O O O O O O O O Si O Si Si Si Si O Si O O O O O Si Si O O O O O O Si O Hf O Hf O O O O O O O O O Hf O Hf Hf O O O O O O Hf Hf O Hf Hf O O O O O O Hf Hf O Hf Hf Hf O O Hf O Hf O O Hf O Hf O O Hf Hf O Hf O O O O O O Hf O O O O Hf O Hf O O O P O P O O Be O Be O O", "tags": "01100001000110100010110101011010010101101011100000010111000111101101010122212111112121121221121211112112222111212221222222221211222111221122111111111111111", "positions_angstrom": [[4.136, 7.156, 6.516], [7.854, 0.689, 10.076], [7.572, 2.492, 14.869], [8.192, 3.64, 8.834], [0.783, 10.255, 6.168], [3.46, 0.611, 9.2], [5.888, 6.121, 8.735], [1.636, 6.678, 13.919], [10.328, 5.417, 8.113], [1.398, 2.364, 6.661], [1.23, 7.497, 6.087], [6.487, 7.346, 14.119], [8.015, 9.795, 10.968], [1.045, 3.868, 6.238], [2.133, 3.408, 9.554], [9.166, 0.664, 9.033], [3.33, 0.616, 7.593], [4.938, 7.411, 9.131], [0.845, 7.964, 14.449], [4.761, 0.127, 7.053], [7.237, 10.162, 18.174], [6.353, 0.911, 9.422], [5.347, 4.935, 7.712], [1.98, 0.472, 12.979], [4.253, 4.158, 8.622], [5.755, 8.673, 13.595], [7.31, 9.97, 7.269], [1.494, 6.423, 9.927], [9.405, 8.701, 11.164], [4.71, 5.647, 6.397], [8.616, 3.437, 10.376], [0.608, 2.029, 8.042], [0.932, 1.259, 5.532], [1.174, 1.25, 10.554], [3.703, 7.352, 8.075], [3.455, 4.937, 11.09], [5.804, 9.42, 7.337], [4.494, 2.503, 10.616], [7.391, 4.912, 12.772], [8.168, 1.87, 6.887], [0.855, 2.478, 9.603], [9.794, 10.191, 6.764], [5.553, 1.322, 13.762], [8.011, 2.027, 10.986], [2.16, 6.852, 12.391], [0.265, 6.257, 5.644], [1.03, 7.616, 7.716], [5.348, 8.243, 6.269], [2.071, 10.156, 7.186], [5.714, 8.797, 8.841], [7.937, 3.423, 7.261], [10.209, 3.371, 10.31], [8.584, 0.428, 7.511], [0.749, 0.619, 11.97], [3.615, 3.733, 10.026], [2.765, 6.419, 10.954], [6.418, 3.913, 7.084], [10.377, 4.962, 6.55], [2.784, 7.264, 5.659], [4.09, 7.329, 10.528], [0.146, 9.678, 11.454], [6.277, 3.798, 13.061], [5.188, 3.444, 15.454], [0.256, 6.779, 8.882], [4.804, 0.973, 10.133], [9.082, 7.999, 12.573], [2.973, 2.084, 6.963], [9.697, 7.708, 9.831], [0.846, 8.879, 5.317], [8.134, 4.622, 11.368], [8.918, 4.305, 6.306], [6.077, 2.746, 14.308], [3.572, 0.141, 22.619], [10.192, 7.139, 21.156], [6.058, 1.889, 20.856], [8.832, 5.528, 18.349], [6.056, 5.388, 20.863], [4.849, 7.075, 18.94], [5.245, 9.0, 17.137], [4.674, 3.793, 18.959], [5.46, 6.625, 15.162], [10.297, 3.44, 14.95], [0.807, 8.887, 20.863], [1.86, 1.468, 15.676], [0.804, 5.39, 20.869], [9.477, 8.697, 14.496], [10.123, 1.542, 12.721], [2.279, 1.89, 22.248], [6.352, 10.32, 12.848], [8.82, 3.638, 22.624], [8.781, 1.894, 20.66], [7.78, 7.645, 15.062], [9.912, 10.495, 18.948], [3.534, 1.896, 20.664], [0.921, 1.735, 18.136], [10.192, 3.639, 21.153], [3.444, 8.676, 18.595], [9.582, 1.606, 16.553], [1.03, 2.958, 16.662], [9.132, 1.921, 18.54], [6.057, 8.888, 20.86], [8.177, 10.328, 13.938], [9.823, 3.803, 18.861], [3.532, 8.887, 20.667], [3.57, 3.638, 22.622], [8.778, 5.388, 20.667], [2.278, 5.388, 22.252], [0.622, 0.025, 16.972], [0.335, 5.586, 13.95], [8.828, 8.786, 18.51], [2.278, 8.887, 22.251], [9.216, 1.492, 14.485], [8.821, 0.142, 22.614], [8.819, 7.139, 22.626], [7.527, 8.887, 22.248], [6.989, 5.06, 17.438], [10.195, 0.139, 21.147], [6.379, 3.638, 22.673], [3.529, 5.388, 20.666], [7.529, 1.89, 22.244], [3.569, 7.138, 22.621], [4.945, 0.14, 21.149], [6.382, 0.141, 22.674], [1.129, 3.637, 22.68], [3.222, 5.388, 18.588], [7.527, 5.388, 22.251], [7.379, 2.585, 18.225], [5.781, 3.315, 17.398], [1.132, 0.14, 22.674], [1.129, 7.141, 22.683], [6.379, 7.139, 22.676], [0.168, 10.44, 14.87], [4.824, 10.406, 19.02], [2.286, 7.122, 18.645], [4.941, 3.638, 21.148], [8.781, 8.885, 20.665], [9.669, 9.005, 16.711], [9.936, 7.093, 18.986], [0.807, 1.891, 20.86], [4.942, 7.137, 21.15], [5.526, 1.122, 16.977], [5.948, 6.836, 17.209], [7.551, 7.273, 18.296], [2.266, 9.645, 17.421], [9.62, 5.421, 16.268], [5.762, 10.368, 17.775], [5.066, 10.486, 11.359], [9.794, 4.896, 14.835], [2.78, 6.052, 14.817], [8.486, 4.917, 14.03], [4.11, 5.812, 15.415], [6.738, 6.374, 12.841], [1.586, 0.608, 14.404], [1.962, 4.38, 17.524], [4.375, 5.523, 16.94]]}, "structure_after_r2SCAN": {"cell_angstrom": [10.5, 10.5, 28.0], "elements": "Si Si O O Si O O Si O Si Si Si O O O O Si Si O O O O Si O O O O O Si O Si O O O O O Si O Si O Si O O O O O O O O O Si O Si Si Si Si O Si O O O O O Si Si O O O O O O Si O Hf O Hf O O O O O O O O O Hf O Hf Hf O O O O O O Hf Hf O Hf Hf O O O O O O Hf Hf O Hf Hf Hf O O Hf O Hf O O Hf O Hf O O Hf Hf O Hf O O O O O O Hf O O O O Hf O Hf O O O P O P O O Be O Be O O", "tags": "01100001000110100010110101011010010101101011100000010111000111101101010122212111112121121221121211112112222111212221222222221211222111221122111111111111111", "positions_angstrom": [[4.136, 7.156, 6.516], [7.86, 0.659, 10.071], [7.585, 2.189, 14.827], [8.192, 3.64, 8.834], [0.783, 10.255, 6.168], [3.46, 0.611, 9.2], [5.888, 6.121, 8.735], [1.632, 6.265, 13.866], [10.328, 5.417, 8.113], [1.398, 2.364, 6.661], [1.23, 7.497, 6.087], [6.391, 7.056, 14.033], [7.993, 9.729, 10.945], [1.045, 3.868, 6.238], [2.188, 3.284, 9.609], [9.166, 0.664, 9.033], [3.33, 0.616, 7.593], [4.938, 7.411, 9.131], [0.708, 7.433, 14.448], [4.761, 0.127, 7.053], [7.368, 9.636, 18.002], [6.366, 0.887, 9.424], [5.347, 4.935, 7.712], [2.0, 0.203, 12.844], [4.253, 4.158, 8.622], [5.663, 8.378, 13.503], [7.31, 9.97, 7.269], [1.488, 6.43, 9.94], [9.361, 8.565, 11.093], [4.71, 5.647, 6.397], [8.67, 3.372, 10.343], [0.608, 2.029, 8.042], [0.932, 1.259, 5.532], [1.137, 1.094, 10.482], [3.703, 7.352, 8.075], [3.491, 4.894, 11.064], [5.804, 9.42, 7.337], [4.554, 2.449, 10.625], [7.454, 4.704, 12.726], [8.168, 1.87, 6.887], [0.891, 2.39, 9.61], [9.794, 10.191, 6.764], [5.68, 1.04, 13.511], [8.047, 1.986, 10.975], [2.195, 6.688, 12.41], [0.265, 6.257, 5.644], [1.03, 7.616, 7.716], [5.348, 8.243, 6.269], [2.071, 10.156, 7.186], [5.714, 8.797, 8.841], [7.937, 3.423, 7.261], [10.258, 3.295, 10.306], [8.584, 0.428, 7.511], [0.754, 0.387, 11.867], [3.665, 3.674, 10.029], [2.783, 6.365, 10.94], [6.418, 3.913, 7.084], [10.377, 4.962, 6.55], [2.784, 7.264, 5.659], [4.09, 7.307, 10.527], [0.155, 9.463, 11.322], [6.366, 3.558, 12.964], [5.156, 3.009, 15.273], [0.256, 6.779, 8.882], [4.816, 0.912, 10.13], [9.017, 7.806, 12.458], [2.973, 2.084, 6.963], [9.609, 7.624, 9.743], [0.846, 8.879, 5.317], [8.226, 4.556, 11.332], [8.918, 4.305, 6.306], [6.137, 2.441, 14.141], [3.728, -0.467, 22.433], [10.348, 6.531, 20.97], [6.214, 1.282, 20.67], [8.922, 4.964, 18.177], [6.212, 4.781, 20.677], [5.004, 6.517, 18.752], [5.378, 8.468, 16.939], [4.825, 3.225, 18.767], [5.397, 6.203, 14.98], [10.264, 3.01, 14.89], [0.963, 8.279, 20.677], [1.82, 1.029, 15.562], [0.961, 4.782, 20.683], [9.428, 8.311, 14.442], [10.093, 1.226, 12.653], [2.435, 1.282, 22.062], [6.372, 9.956, 12.688], [8.977, 3.03, 22.438], [8.938, 1.287, 20.474], [7.65, 7.316, 15.044], [10.031, 9.904, 18.79], [3.691, 1.288, 20.478], [0.978, 1.163, 18.007], [10.348, 3.031, 20.967], [3.578, 8.108, 18.403], [9.594, 1.053, 16.425], [1.0, 2.491, 16.628], [9.149, 1.313, 18.381], [6.213, 8.28, 20.674], [8.11, 9.968, 13.903], [9.941, 3.209, 18.554], [3.689, 8.279, 20.481], [3.726, 3.031, 22.436], [8.935, 4.78, 20.481], [2.434, 4.78, 22.066], [0.742, -0.485, 16.804], [0.437, 5.059, 13.769], [8.944, 8.208, 18.348], [2.434, 8.28, 22.065], [9.181, 1.09, 14.408], [8.977, -0.466, 22.428], [8.975, 6.531, 22.44], [7.683, 8.28, 22.062], [7.118, 4.52, 17.17], [10.351, -0.468, 20.961], [6.536, 3.03, 22.487], [3.686, 4.78, 20.48], [7.685, 1.282, 22.058], [3.726, 6.53, 22.435], [5.101, -0.468, 20.963], [6.538, -0.467, 22.488], [1.286, 3.03, 22.494], [3.384, 4.835, 18.424], [7.683, 4.78, 22.065], [7.435, 2.086, 18.135], [5.886, 2.784, 17.18], [1.288, -0.468, 22.488], [1.285, 6.533, 22.497], [6.535, 6.532, 22.49], [0.176, 9.989, 14.677], [4.964, 9.844, 18.839], [2.431, 6.562, 18.507], [5.097, 3.031, 20.962], [8.937, 8.277, 20.479], [9.738, 8.524, 16.556], [10.052, 6.508, 18.802], [0.963, 1.283, 20.674], [5.098, 6.529, 20.964], [5.656, 0.581, 16.79], [6.083, 6.302, 16.986], [7.663, 6.706, 18.128], [2.363, 9.093, 17.263], [9.789, 5.059, 16.147], [5.89, 9.824, 17.586], [5.049, 10.305, 11.251], [9.879, 4.491, 14.724], [2.76, 5.619, 14.766], [8.532, 4.652, 13.996], [4.116, 5.334, 15.286], [6.769, 6.146, 12.752], [1.564, 0.235, 14.258], [2.113, 3.806, 17.412], [4.497, 4.995, 16.771]]}, "run_times": ["melt and quench of 2 cells with the learned potential PET-MAD, 64 runs (155 atoms): 3,953 to 5,178 s each on 4 vCPUs (AMD EPYC).", "r²SCAN relaxation, 128 runs (155 atoms): 99 to 904 s each on 16 vCPUs (AMD EPYC, Intel Xeon).", "HSE06 single point, 3 runs (155 atoms): 358 to 512 s each on 16 vCPUs (AMD EPYC)."]}